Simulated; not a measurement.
{"formula": "Mg2TiTa2N6", "space_group": "C2/m", "property": "Seebeck coefficient against doping and temperature", "of": {"carriers": "electrons"}, "method": {"name": "Boltzmann equation at a constant relaxation time, on r²SCAN's bands with spin–orbit coupling", "program": "The DFT code and BoltzTraP2 26.3.1", "known_error": "In our only tests with gaps over 1 eV in r²SCAN, on three oxides and TiCoSb, whose gaps reach 2.2 eV, it fell short of all 14 measured coefficients, typically by a third."}, "notes": ["BoltzTraP2 interpolated the bands from 606 k-points that symmetry leaves distinct, and misses further points near the edges by about 1 meV.", "Each mass is that of one parabolic band with as many electrons and the same conductivity or Seebeck coefficient. Those are of the electrons alone, and count the undoped crystal's own among them.", "The values without an axis are for grains of all orientations side by side. In so low a symmetry the axes are the conductivity's principal ones, which are found anew at each doping and temperature.", "While one sign of carrier conducts, the coefficient depends on how the relaxation time changes with energy, and not on its length. The second set of values has scattering in proportion to the density of states, which in doped crystals missed measurements by more, nearly always falling short, and sometimes had the wrong sign.", "Doping only moves the Fermi level in the static crystal's bands, which is crude at 10²¹ per cm³. Phonon drag and polarons are left out, and whether the crystal can be so doped or so heated isn't calculated."], "caution": "Some of these results are doubtful; see the notes after them.", "structure": {"cell": {"a": 5.28, "b": 9.208, "c": 5.334, "beta": 108.17}, "sites": [["Mg", "4g", 0, 0.1656, 0], ["Ti", "2c", 0, 0, 0.5], ["Ta", "4h", 0, 0.3355, 0.5], ["N", "4i", 0.2496, 0, 0.2834], ["N", "8j", 0.2324, 0.1732, 0.7223]], "relaxed_in": "r²SCAN", "starting_structure": "a calculated one from the Alexandria database"}, "values": {"net_doping_per_cm3": [1e+18, 1e+19, 1e+20, 1e+21], "seebeck_coefficient_microvolt_per_K": {"300 K": [-452, -261, -126, -50], "600 K": [-593, -398, -223, -92], "900 K": [-616, -474, -286, -125]}, "seebeck_coefficient_with_scattering_by_density_of_states_microvolt_per_K": {"300 K": [-382, -192, -40, -21], "600 K": [-484, -288, -116, -41], "900 K": [-527, -361, -178, -60]}, "seebeck_coefficient_by_axis_microvolt_per_K": {"best conducting": {"300 K": [-449, -258, -116, -45], "600 K": [-580, -385, -210, -83], "900 K": [-604, -460, -272, -117]}, "second": {"300 K": [-448, -256, -117, -55], "600 K": [-583, -388, -216, -101], "900 K": [-614, -472, -286, -136]}, "third": {"300 K": [-482, -296, -181, -52], "600 K": [-655, -458, -270, -92], "900 K": [-646, -510, -312, -123]}}, "conductivity_over_relaxation_time_1e18_per_ohm_m_s": {"300 K": [0.051, 0.5, 4.8, 41], "600 K": [0.047, 0.46, 4.5, 39], "900 K": [0.045, 0.42, 4.2, 36]}, "conductivity_over_relaxation_time_by_axis_1e18_per_ohm_m_s": {"best conducting": {"300 K": [0.078, 0.77, 7.0, 50], "600 K": [0.067, 0.66, 6.2, 47], "900 K": [0.061, 0.56, 5.4, 43]}, "second": {"300 K": [0.059, 0.58, 5.2, 43], "600 K": [0.05, 0.5, 4.7, 41], "900 K": [0.047, 0.44, 4.3, 39]}, "third": {"300 K": [0.016, 0.16, 2.1, 30], "600 K": [0.023, 0.23, 2.6, 28], "900 K": [0.028, 0.27, 2.7, 26]}}, "undoped_seebeck_coefficient_microvolt_per_K": {"600 K": 18, "900 K": -6}, "undoped_seebeck_coefficient_with_scattering_by_density_of_states_microvolt_per_K": {"600 K": -212, "900 K": -184}, "undoped_seebeck_coefficient_by_axis_microvolt_per_K": {"best conducting": {"600 K": -3, "900 K": -18}, "second": {"600 K": 229, "900 K": 109}, "third": {"600 K": -452, "900 K": -214}}, "undoped_conductivity_over_relaxation_time_1e18_per_ohm_m_s": {"600 K": 0.00024, "900 K": 0.016}, "undoped_conductivity_over_relaxation_time_by_axis_1e18_per_ohm_m_s": {"best conducting": {"600 K": 0.00034, "900 K": 0.021}, "second": {"600 K": 0.00028, "900 K": 0.018}, "third": {"600 K": 0.00011, "900 K": 0.0088}}, "undoped_carriers_of_each_sign_per_cm3": {"600 K": 2600000000000000.0, "900 K": 1.9e+17}, "fermi_level_above_the_conduction_band_bottom_eV": {"300 K": [-0.07, 0.0, 0.1, 0.29], "600 K": [-0.2, -0.08, 0.06, 0.27], "900 K": [-0.37, -0.2, 0.0, 0.25]}, "conductivity_mass_in_electron_masses": {"300 K": [0.55, 0.56, 0.59, 0.69], "600 K": [0.6, 0.61, 0.63, 0.73], "900 K": [0.66, 0.66, 0.68, 0.78]}, "seebeck_mass_in_electron_masses": {"300 K": [0.72, 0.75, 1.0, 1.7], "600 K": [1.1, 1.1, 1.3, 1.6], "900 K": [1.3, 1.3, 1.4, 1.6]}, "highest_power_factor_over_relaxation_time_1e10_W_per_m_K2_s": {"300 K": 11, "600 K": 34, "900 K": 58}, "doping_at_that_power_factor_per_cm3": {"300 K": 5e+20, "600 K": 6e+20, "900 K": 8e+20}, "seebeck_coefficient_at_that_power_factor_microvolt_per_K": {"300 K": -73, "600 K": -118, "900 K": -142}, "with_a_coefficient_of_at_least_100_microvolt_per_K": {"highest_power_factor_over_relaxation_time_1e10_W_per_m_K2_s": {"300 K": 10}, "doping_at_that_power_factor_per_cm3": {"300 K": 2e+20}, "seebeck_coefficient_at_that_power_factor_microvolt_per_K": {"300 K": -101}}, "gap_of_these_bands_eV": 1.05}, "ground_state": {"method": "r²SCAN", "program": "dft", "energy_above_hull_meV_per_atom": 79, "magnetic_order": "none"}, "notes_on_the_results": {"notes": ["The undoped crystal's own electrons and holes change the coefficient by 10 μV/K or more up to 10¹⁸ per cm³ at 900 K, and the second set's often at heavier doping and lower temperature too. Those values hang on the gap, and on giving electrons and holes the same relaxation time. r²SCAN usually makes a gap too narrow. HSE06 gives these bands a gap of 1.65 eV.", "The bands have a gap of 1.05 eV, against a gap of 1.08 eV without spin–orbit coupling.", "Within 0.3 eV of their bottom, the conduction bands have minima at the zone-boundary point k = (0, 1, 0) (one valley) and at the zone-boundary point k = (0.5, 0.5, −0.5) (2 valleys, 0.11 eV higher). Here k is in the reciprocal axes of the conventional cell. Valleys with a barrier of under 15 meV between them count as one.", "The undoped values hang on the gap, and the coefficient above all on the assumption that electrons and holes have the same relaxation time. At 600 K the two sets disagree even in its sign, so the bands alone don't settle it. At 600 K they hold only for a perfect crystal, since a real one's defects can outnumber so few carriers. At 300 K the gap is too wide for the sums to give them.", "The highest power factor is sought among the dopings of 10¹⁷ to 10²¹ per cm³ that give the coefficient the carriers' own sign, and leave the Fermi level within 0.5 eV of the gap. At 300 K its coefficient is under 100 μV/K in size, so the carriers' own conduction of heat would leave a poor thermoelectric.", "The remaining notes are on the crystal's structure and ground state.", "At its size, the gap in r²SCAN is typically 20 to 40% too narrow, by our tests, and can be under half the real one."]}, "run_times": {"this_property": ["r²SCAN+SOC single point with band energies, 3 runs (11 atoms, 80 k-points): from 10 s (bands at 94 k-points) to 67 s (bands at 250 k-points) on 16 vCPUs (Intel Xeon), summing to 2.3 min.", "BoltzTraP2, band interpolation and Boltzmann transport (11 atoms, 7 bands, 606 irreducible k-points): 7 s on 4 vCPUs (AMD EPYC).", "BoltzTraP2, band interpolation and search for valleys (11 atoms, 7 bands, 606 irreducible k-points): 7 s on 4 vCPUs (AMD EPYC).", "Together these used 37 vCPU-minutes."]}}